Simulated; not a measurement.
{"formula": "In2AlAs3", "space_group": "I-4m2", "property": "surface energy and band edges", "of": {"face": "(1 0 1)", "terminations": ["As, with Al at 0.30 Å beneath it as cut", "In, with As at 0.36 Å and In at 1.33 Å beneath it as cut"]}, "method": {"name": "r²SCAN+rVV10 on a slab", "program": "dft"}, "notes": ["The cut breaks 5.2 In–As (2.61 to 2.62 Å) and 2.6 Al–As (2.48 Å) bonds per nm², for the two new faces together.", "The slab's two sides differ, so its energy and stress are their means, and any pair of numbers is in the order of the terminations.", "The slab is bare and stoichiometric. A learned potential (PET-OMat) chose its cut."], "caution": "Some of these results are doubtful; see the notes after them.", "structure": {"cell": {"a": 4.196, "c": 17.837}, "sites": [["In", "4e", 0, 0, 0.3374], ["Al", "2a", 0, 0, 0], ["As", "2c", 0, 0.5, 0.25], ["As", "4f", 0, 0.5, 0.5742]], "relaxed_in": "r²SCAN+rVV10", "starting_structure": "a calculated one, made by putting other elements into a structure from the Materials Project or the Crystallography Open Database and relaxing it with the learned potential PET-OMat", "slab": {"atoms": 36, "thickness_A": 24.5, "surface_cell": {"a": 4.2, "b": 9.4, "gamma": 102.9}}}, "values": {"mean_surface_energy_J_per_m2": null, "ionisation_energy_eV": null, "electron_affinity_eV": null}, "ground_state": {"method": "r²SCAN+rVV10", "program": "dft", "energy_above_hull_meV_per_atom": 13, "magnetic_order": "none"}, "notes_on_the_results": {"notes": ["As cut, the slab has an electric field inside, from a polar cut or from charge that passes between its sides, and it wasn't relaxed. Another termination of this face needn't have one. Such a field tilts a slab's levels, and makes its energy depend on its thickness. So its figures are unreliable, and none is given as a value.", "The remaining notes are on the crystal's structure and ground state.", "At its size, the gap in r²SCAN+rVV10 is typically 20 to 40% too narrow, by our tests, and can be under half the real one."], "on_the_method": {"known_error": "None applies, since it gives no value."}}, "run_times": {"this_property": ["The learned potential PET-OMat, first guess at the structure, which DFT may not use (6 atoms): 8 s on 4 vCPUs (AMD EPYC).", "The learned potential PET-OMat, screening and relaxations of candidate slabs, 4 runs (at most 128 atoms): from 30 s (1 face) to 3.0 min (13 faces) on 16 vCPUs, summing to 5.3 min.", "r²SCAN+rVV10 relaxation in a fixed cell, 6 runs (cell with vacuum): from 21 s (24 atoms, 16 k-points, 4 steps) to 80 s (48 atoms, 12 k-points, 5 steps) on 16 vCPUs (AMD EPYC), summing to 4.5 min.", "r²SCAN+rVV10 single point, 15 runs: from 9 s (6 atoms, 255 k-points) to 2.4 min (36 atoms, 78 k-points, cell with vacuum) on 16 vCPUs (AMD EPYC), summing to 13 min.", "r²SCAN+rVV10 single point, 6 runs: from 22 s (6 atoms, 189 k-points) to 2.1 min (6 atoms, 1,248 k-points) on 4 vCPUs (AMD EPYC), summing to 4.5 min.", "r²SCAN+rVV10 single point with band energies, 3 runs (cell with vacuum): from 81 s (36 atoms, 25 k-points, bands at 38 k-points) to 1.9 min (48 atoms, 14 k-points, bands at 21 k-points) on 16 vCPUs (AMD EPYC), summing to 4.7 min.", "r²SCAN+rVV10 single point with band energies (6 atoms, 147 k-points, bands at 1 k-point): 8 s on 4 vCPUs (AMD EPYC).", "HSE06 single point (6 atoms, 147 k-points): 13 s on 16 vCPUs (AMD EPYC).", "HSE06 single point, 3 runs (cell with vacuum): from 41 s (24 atoms, 9 k-points) to 1.7 min (30 atoms, 6 k-points) on 16 vCPUs (AMD EPYC), summing to 3.7 min.", "Together these used 8.7 vCPU-hours.", "These runs were for 5 cuts of its faces together."]}}